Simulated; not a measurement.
{"formula": "KTlCdF6", "space_group": "P312", "property": "effective masses", "method": {"name": "r²SCAN without spin–orbit coupling or phonons, as the bare bands' conductivity masses, averaged over each edge's carriers at 300 K", "program": "The DFT code and BoltzTraP2 26.3.1", "known_error": "We have no test on bands as narrow as its holes', whose masses depend strongly on the functional, and whose real carriers often hop as small polarons, while in our tests the electrons' masses of 12 semiconductors were 8% off HSE06's."}, "notes": ["A carrier's mass is the harmonic mean over directions.", "The distance to the next band is the least at one k-point, among the states within 0.1 eV of the edge.", "Values are capped at 50 mₑ. A heavier mass is only rough, and the interpolation's noise can make it far too light.", "Coordinates of k are in the reciprocal axes of the conventional cell.", "The remaining notes are on the crystal's structure and ground state.", "The gap of a halide in r²SCAN is typically 25 to 35% too narrow, by our tests."], "structure": {"cell": {"a": 5.935, "c": 5.388}, "sites": [["K", "1a", 0, 0, 0], ["Tl", "1d", "1/3", "2/3", 0.5], ["Cd", "1f", "2/3", "1/3", 0.5], ["F", "6l", 0.0075, 0.3709, 0.7133]], "relaxed_in": "r²SCAN", "starting_structure": "a calculated one from the Alexandria database"}, "values": {"electron_mass_mₑ": 0.79, "electron_masses_by_direction_mₑ": {"in the ab plane": 0.72, "along c": 0.99}, "electron_density_of_states_mass_mₑ": 0.78, "effective_density_of_conduction_states_at_300_K_per_cm3": 1.7e+19, "conduction_bottom_at": "Γ", "distance_to_the_next_conduction_band_eV": 3.93, "hole_mass_mₑ": 10, "hole_masses_by_direction_mₑ": {"in the ab plane": 7.2, "along c": "over 50"}, "hole_density_of_states_mass_mₑ": 13, "effective_density_of_valence_states_at_300_K_per_cm3": 1.1e+21, "valence_top_at": "near k = (0.34, 0.32, 0.1)", "distance_to_the_next_valence_band_eV": 0.0}, "ground_state": {"method": "r²SCAN", "program": "dft", "energy_above_hull_meV_per_atom": 53, "magnetic_order": "none"}, "notes_on_the_results": {"notes": ["Holes, whose edge lies at a point near k = (0.34, 0.32, 0.1): 7.15 mₑ in the ab plane and 68 along c, with a harmonic mean of 10.2. Their density-of-states mass, with all bands and valleys, is 12.7 mₑ. At the edge's own wavevector, the next band lies 0.26 eV lower. Among the states within 0.1 eV of the edge, that vertical distance falls to zero."]}, "run_times": {"this_property": ["r²SCAN single point with band energies, 4 runs (9 atoms, 80 k-points): from 10 s (bands at 1 k-point) to 25 s (bands at 148 k-points) on 4 vCPUs (Intel Xeon), summing to 76 s.", "r²SCAN single point with band energies, 2 runs (9 atoms, 80 k-points, bands at 320 k-points): 7 to 10 s each on 16 vCPUs (AMD EPYC).", "BoltzTraP2, band interpolation and Boltzmann transport (9 atoms, 5 bands, 189 irreducible k-points): 5 s on 4 vCPUs (AMD EPYC).", "Together these used 9.9 vCPU-minutes."]}}